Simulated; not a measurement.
{"formula": "La3YTe6", "space_group": "R-3", "property": "orbital make-up of the electronic states", "method": {"name": "r²SCAN+rVV10, with Löwdin's projections of the states", "program": "our DFT code", "known_error": "In our tests on 61 crystals, our DFT code and VASP agreed within 0.05 eV on a centre and 1 point on a share nine times in ten, but another choice of orbitals often changes a share by 10 to 60% of itself, and typically moves a centre by 0.1 eV, or by 0.3 for an early metal's d and 0.7 for a metal's p."}, "notes": ["Our DFT code projects the states on free atoms' orbitals, made orthogonal by Löwdin's method, and our own script averages over energy, so counts and shares are approximate.", "A shell's centre is the mean energy of the middle 80% of its filled states, over all its element's atoms, and its marks are the means around their 10% and 90% points. Its count includes its share of the bonds, so a formally empty shell has one too.", "Energies are from the valence-band top, and states are counted down to −12 eV, or −17 for La 5d, Y 4d, Te 5s and Te 5p. A shell may have gaps between its marks, so its centre is a mean and needn't be a level. Weight in a distant band can pull a mark far out, and the centre too.", "The shares of the highest filled and the lowest empty state are means over any states that are degenerate with them. Those within 0.3 eV can differ, since a flatter band nearby can outweigh that state.", "The rest of the states lies in shells that aren't named, such as most elements' outer s, or in no orbital, as between the atoms. Most metals' empty p shells aren't projected on, so their neighbours' counts and shares take in part of that weight.", "The d shells of La and Y are wide enough to take in part of the neighbours' states, so their weight in the filled states can be too high.", "The f shell of La is empty in the free atom, so its count is mixed in from other states, and its weight in the filled states depends much on the projection.", "r²SCAN puts the empty f levels of La too low, so their share of the lowest empty states can be too high.", "These states are calculated without spin–orbit coupling, which would split Te 5p.", "The remaining notes are on the crystal's structure and ground state.", "The gap in r²SCAN+rVV10 is typically 20 to 30% too narrow, by our tests.", "With spin–orbit coupling a gap in r²SCAN+rVV10 is usually too narrow, so it needn't be nearer the real one than the gap without."], "caution": "The crystal's structure or ground state is in some doubt; see the notes after the results.", "values": {"filled_shells": {"La 5d": {"electrons_per_atom": 1.8, "centre_eV": null, "lower_mark_eV": null, "upper_mark_eV": -0.7}, "La 4f": {"electrons_per_atom": 0.2, "centre_eV": -1.12, "lower_mark_eV": -3.5, "upper_mark_eV": -0.2}, "Y 4d": {"electrons_per_atom": 1.9, "centre_eV": null, "lower_mark_eV": null, "upper_mark_eV": -0.8}, "Te 5s": {"electrons_per_atom": 1.7, "centre_eV": -10.19, "lower_mark_eV": -10.7, "upper_mark_eV": -9.7}, "Te 5p": {"electrons_per_atom": 4.6, "centre_eV": -1.81, "lower_mark_eV": -3.1, "upper_mark_eV": -0.5}}, "shares_within_0.3_eV_of_the_valence_band_top_percent": {"Te 5p": 82, "La 5d": 9, "La 4f": 4, "Y 4d": 2, "Te 5s": 1, "the rest": 3}, "shares_within_0.3_eV_of_the_conduction_band_bottom_percent": {"La 5d": 48, "Y 4d": 28, "La 4f": 9, "Te 5p": 9, "the rest": 5}, "shares_of_the_highest_filled_state_percent": {"Te 5p": 86, "La 5d": 6, "La 4f": 6, "the rest": 2}, "shares_of_the_lowest_empty_state_percent": {"La 5d": 50, "Y 4d": 28, "Te 5p": 10, "La 4f": 7, "the rest": 5}}, "structure": {"cell": {"a": 14.026, "c": 13.033}, "sites": [["La", "18f", 0.0481, 0.4393, 0.318], ["Y", "3a", 0, 0, 0], ["Y", "3b", 0, 0, 0.5], ["Te", "18f", 0.0349, 0.2066, 0.3878], ["Te", "18f", 0.0504, 0.2038, 0.8812]], "relaxed_in": "r²SCAN+rVV10", "starting_structure": "a calculated one from the Alexandria database"}, "ground_state": {"method": "r²SCAN+rVV10", "program": "our DFT code", "energy_above_hull_meV_per_atom": 103, "magnetic_order": "none"}, "notes_on_the_results": {"notes": ["Part of La 5d lies far down, among the s bands, which pull its lower mark down to −8.4 eV, and can pull its centre too, which comes out at −2.41 eV, so neither is given as a value.", "Part of Y 4d lies far down, among the s bands, which pull its lower mark down to −9.0 eV, and can pull its centre too, which comes out at −2.63 eV, so neither is given as a value.", "The remaining notes are on the crystal's structure and ground state.", "The crystal lies 103 meV per atom above another structure of this formula, one built by analogy with a form of La₃LuSe₆, in space group Pnnm.", "The ground state's band edges weren't searched for again with spin–orbit coupling, so its gap with that may be too wide."]}, "run_times": {"this_property": ["Our DFT code, r²SCAN+rVV10 single point with density of states (20 atoms, 3×3×3 k-mesh, 7×7×7 k-mesh for the density of states): 2.2 min on 16 vCPUs (Intel Xeon)."]}}